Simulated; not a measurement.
{"formula": "VNi6Rh2", "space_group": "C2/m", "property": "magnetocrystalline anisotropy and orbital moments", "method": {"name": "r²SCAN with spin–orbit coupling, in the projected form, by second variation, summed by tetrahedra, without the spins' canting", "program": "dft", "known_error": "On 20 ferromagnetic metals in our tests, given their measured structures and orders, it had the measured easy direction for 16 and the anisotropy constant within a factor of two for 10, but another order can reverse its sign. r²SCAN has no unique form for spins that can tilt. On 60 random magnets with small cells, in the DFT code but with smearing, older PAW data and coarser k-meshes, the spin–orbit part in its multicollinear form, which we trust less, differed from the projected form's by a median of 21%, and had the other sign for 6."}, "notes": ["The anisotropy field is 2K/M, the magnetic hardness is √(K/μ₀M²), and the bound on the energy product is for a coercivity as large as that field.", "The anisotropy is for 0 K, and includes the dipolar energy. We haven't tested the orbital moments against measurements.", "The remaining notes are on the crystal's structure and ground state.", "r²SCAN can give a metal moments that are too large, or that the real one lacks, and can choose the wrong order."], "values": {"anisotropy_constant_MJ_per_m3": 0.38, "anisotropy_energy_meV_per_magnetic_atom": 0.027, "easy_axis": "[1 0 0.35]", "hard_axis": "[0.08 0 1]", "direction_is_clear_of_the_k_point_error": true, "anisotropy_field_T": 2.2, "magnetic_hardness_parameter": 1.61, "bound_on_the_energy_product_kJ_per_m3": 37, "spin_magnetisation_T": 0.43, "orbital_moments_μB": {"spins along [1 0 0.35]": {"V": -0.011, "Ni1": 0.051, "Ni2": 0.049, "Ni3": 0.045, "Rh": 0.023}, "spins along b": {"V": -0.005, "Ni1": 0.047, "Ni2": 0.042, "Ni3": 0.042, "Rh": 0.023}}}, "structure": {"cell": {"a": 10.917, "b": 3.53, "c": 5.695, "beta": 108.83}, "sites": [["V", "2a", 0, 0, 0], ["Ni", "4i", 0.1169, 0, 0.6769], ["Ni", "4i", 0.2254, 0, 0.3322], ["Ni", "4i", 0.3293, 0, 0.9989], ["Rh", "4i", 0.4452, 0, 0.6758]], "relaxed_in": "r²SCAN", "starting_structure": "a calculated one from the Alexandria database"}, "ground_state": {"method": "r²SCAN", "program": "dft", "energy_above_hull_meV_per_atom": 39, "magnetic_order": "ferrimagnetic"}, "notes_on_the_results": {"notes": ["In the calculated order, spins are parallel out to 2.45 Å, and opposed in all of the Rh–V pairs at 2.48 Å and in none of the Ni2–Ni3 pairs at 2.51 Å. An element's sites are numbered as they come in the structure. The real crystal's pattern can be another.", "Spin–orbit coupling is added to the collinear state by second variation. In r²SCAN the spin moments within atomic spheres are V −0.56, Ni1 0.70, Ni2 0.67, Ni3 0.70, Rh 0.37 μB. The magnetic atoms are taken to be those of V, Ni1, Ni2, Ni3 and Rh.", "The easiest direction is [1 0 0.35]. Spins along b cost 0.0273 meV per magnetic atom more, and along [0.08 0 1], the hardest, 0.0339. The barrier between the first two is K = 0.379 MJ/m³, to within about 0.044 from the k-points and how they are summed.", "In meV per magnetic atom, the energy along b less that along [1 0 0.35] is made of +0.0301 from spin–orbit coupling in second variation with smearing, −0.0015 from removing the smearing and −0.0014 from the dipolar fields between the atoms (without a sample's shape). Half the change in each element's spin–orbit energy is V −0.0003, Ni −0.0055, Rh +0.0350. That splits what two elements cause together equally between them, and would add up to the first part if second order were exact.", "Orbital moments are means over a site's atoms, projected on orthogonalised (Löwdin) atomic orbitals, in second variation, and positive where parallel to the atom's spin.", "The dipolar part is summed over the spin density of the run without spin–orbit coupling. It leaves out each atom's field on itself, taking an atom to be all the points that lie nearest to it. With touching spheres as the atoms, it would be −0.0013 meV per magnetic atom, in place of −0.0014.", "In its projected form, r²SCAN sees the spin density only along the direction that is being tested, so a tilt of the spins away from that direction has no exchange field. Symmetry lets the spins cant when they lie along some of these directions. The projected form leaves out the energy of that canting, which can exceed the whole anisotropy, and reverse its sign.", "The finest k-mesh has 3,456 points. The directions' energies are summed on it by tetrahedra, which have no smearing but converge more slowly with the k-mesh. The density, the spin and orbital moments and the elements' shares have a Gaussian smearing of 0.1 eV. The PAW data and the cutoff, of 528 eV, are the defaults of the DFT code."]}, "run_times": {"this_property": ["r²SCAN single point (9 atoms, 432 k-points, spin-polarised): 33 s on 8 vCPUs (Intel Xeon).", "NumPy and SciPy, dipolar sum over the spin density: 5 s on 8 vCPUs (Intel Xeon).", "r²SCAN single point with force-theorem magnetic anisotropy, continued from the converged state (9 atoms, 432 k-points, 3,456-point k-mesh for the non-self-consistent bands, spin-polarised): 13 min on 8 vCPUs (Intel Xeon).", "Together these used 1.9 vCPU-hours."]}}